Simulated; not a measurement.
{"film": "amorphous InGaZnO₄", "defect": "an oxygen vacancy", "series": "Oxygen vacancies in amorphous InGaZnO₄, from site to site", "method": "Plane-wave PAW DFT in our DFT code, at the one k-point (¼, ¼, ¼) and at the film's own fixed lattice. r²SCAN found the structures, with the middle of a smooth cutoff at 330 eV in the searches and then at 540 eV. HSE06, DD-PBE0 and HISS are single points at those structures, at 510 eV. DD-PBE0 has 1/ε∞ = 0.276 of exact exchange, by the film's calculated ε∞, and HISS is a double range-separated hybrid. An even number of electrons was relaxed without spin, and then tested for a lower magnetic state in r²SCAN, but in the hybrids only at saddles with a narrow gap. \"HSE06, relaxed\" is no single point, but has each structure converged again in HSE06. At each charge DFT relaxed starting structures about the site, and for a full shell that stayed there a learned potential proposed more. The lowest form at the site was taken, which needn't be the lowest in the cell. Where hops were searched, it then settled, step by step, into any lower minimum that it reaches with its electrons kept, either over less than 0.2 eV or, if that minimum is no hop away, by a way no higher than its lowest hop. Values are for the settled form unless they say otherwise. A vacancy lies at that O site of the perfect film which is left over when all O are matched to those by the least movement, so it can move while trapped electrons stay on some of the same metals. An ionised one often settles at another site, and its main level then includes that move. Annealing, which wasn't done, would let an ionised one find lower sites and the glass close up further about it, and so raise its levels. A formation energy has the Fermi level at the conduction edge, counts O from ½O₂ and H from ½H₂ at rest, and has Kumagai and Oba's correction for a charge's images. A level (q/q′) is the Fermi level at which those charges tie. Levels are counted from the same method's conduction edge in the perfect cell, with its atoms at rest, so a negative one is in the gap and a positive one in the band. That edge is at Γ, from a 2×2×2 mesh. Electrons that spread over more than a quarter of the atoms are the band's, and give no value. Atoms' shares and charges, lengths and harmonic wavenumbers are r²SCAN's. A free energy adds the ideal gas and three modes for each atom that comes or goes, and no other change in the film's vibrations or edges. To see whether the glass itself had relaxed, each full shell's form was undone, with any missing O put back in the best of up to 25 holes. A form one hop away wasn't, and may include such a gain. It's the end of one of the lowest few hops, and others may end lower. In, Ga and Zn count as bonded to O within 2.65, 2.35 and 2.5 Å, and to H within 2.45, 2.2 and 2.25. A bond to O is broken or made if it passes that by 0.15 Å on both sides. Coordinates are in Å from the O, the vacant site, the H or the middle of two H.", "film's_making": "The film is modelled by 8 cubic, periodic and stoichiometric cells of 168 atoms, with no surface and no hydrogen of their own. A learned potential cooled each from a melt, at 10 K/ps from 1,900 to 700 K, at no pressure. r²SCAN relaxed the cells to zero pressure, though a cube keeps a shear stress of about 1 GPa, and aged them: it put a vacancy (neutral, and +2) or a proton at each O, or a hydride beside each metal atom, relaxed, undid that and relaxed again, and kept any form that was over 0.04 eV lower with no O–O or metal–metal bond. A wider search can still find lower ones. A sputtered or ALD film isn't made so, and its structure may differ.", "known_errors": "At 34 sites r²SCAN's search was repeated with twice the effort and another seed. Of their 60 forms, 49 kept their energy within 0.05 eV. Seven came out lower, by up to 0.4 eV (about 30% of r²SCAN's gap), and four higher, by up to 0.75. Forms in five compositions were relaxed again in cells eight times as large, in r²SCAN at the lower cutoff and with no new search. Some bare vacancies then gave their electrons to the band, and fell by 0.4 to 1.5 eV (30% of r²SCAN's gap or more), so the small cell can hold forms that a film wouldn't. They were all three neutral ones whose filled level lay within 0.3 eV of the conduction edge, three of 13 from there to 0.7, and seven of nine at +1 within 0.6, but none of 13 deeper forms. With electrons kept at the defect, 39 levels moved by 0.05 eV (root mean square; 4% of that gap), and 81 formation energies by 0.06, but 20 others, in which more than five atoms move over 0.5 Å, by 0.18 (15%). At the same structures, 16 r²SCAN levels differed in VASP by 0.04 eV, and 40 formation energies by 0.07 (root mean squares; 3 and 5% of the gap). From each method's conduction edge, 29 levels lay on average 0.57 eV higher in r²SCAN than in the RPA with G₀W₀'s edge, and 0.40 higher in HSE06 (19 and 14% of G₀W₀'s gap). DD-PBE0's and HISS's differed from the RPA's by 2 and 5% of it (root mean squares), though their gaps are 17% wider. Where the ionised vacancy barely stays at its site, how far it settles depends on the search. ", "lab_check": "We found no measured thermodynamic level or formation energy of this defect in an amorphous film, so those and their trends with composition are unchecked. In crystalline ZnO, each method makes the vacancy deep, with no stable +1 charge, as is observed. Its filled level's depth there was 32% (1.0 eV) less than its absorption peak's energy in HSE06, which misses our bar of 0.8 eV, and 9 to 11% less in DD-PBE0 and HISS. With no bar set, 53 neutral vacancies' filled levels in amorphous InGaZnO₄ were compared with the mean optical depths of states in two sorts of transistor, which were put down to vacancies only by comparison with DFT. On average HSE06's were 17 and 31% too shallow, DD-PBE0's 36 and 13% too deep, and HISS's within 15%. HSE06's gap of amorphous InGaZnO₄ is 21% under measured ones, and DD-PBE0's and HISS's are 8 to 9% over.", "cell": {"atoms": "In24 Ga24 Zn24 O96", "side_Å": 12.92, "film's_density_g/cm³": 5.84}, "site": "cell 3, site 109 (InZn3), an O that was chosen at random, apart from its cell's others", "that_O_in_the_perfect_film": {"its_metals_(and_how_many_O_each_has)": "Zn at 1.90 Å (4 O), Zn at 1.97 Å (5 O), In at 2.11 Å (6 O), Zn at 2.26 Å (5 O)", "Bader_charge_e": -1.28, "electron's_potential_energy_over_the_mean_at_O_eV": 0.68, "atoms_within_3.5_Å_xyz": "O 0.00 0.00 0.00; Zn -0.95 -0.65 -1.51; Zn 1.70 0.66 0.75; In -0.80 1.95 -0.09; Zn -0.68 -0.43 2.12; O 1.05 0.19 2.63; O -2.19 0.93 -1.61; O -2.12 -1.46 1.35; O 0.94 2.56 1.04; O -2.14 1.44 1.61; O 2.86 -1.01 0.83; O 0.32 2.25 -2.19; O 2.88 0.89 -1.09; O 0.56 -3.27 -0.14; O -1.55 -2.51 -1.63; Ga 2.02 -2.68 0.75; In -1.42 -3.16 0.45"}, "cell's_gap_eV": {"r²SCAN": 1.26, "HSE06": 2.38, "DD-PBE0": 3.33, "HISS": 3.27, "HSE06, relaxed": 2.4}, "calculated_static_permittivity_in_the_correction": 13.1, "charges": [{"charge": "+2", "starting_structures": "29", "film's_change": {"furthest_move": "Zn by 1.05 Å", "move_over_0.5_Å": "5 Zn, 14 O, 2 In and 2 Ga", "bonds_broken": "3 In–O, 3 Ga–O and 4 Zn–O", "bonds_made": "3 In–O, 2 Ga–O and 4 Zn–O"}, "atoms_within_3.5_Å_xyz": "O -1.39 -1.23 0.83; Zn -1.11 -0.83 -1.70; In -0.72 2.07 -0.22; O 2.09 -0.98 0.19; Zn 2.01 0.74 1.06; Zn -0.27 -0.81 2.30; O 0.38 1.67 -2.05; O -2.07 0.81 -1.57; O 0.96 2.43 1.00; O -2.02 1.68 1.40; O 1.23 0.15 2.77; Zn -2.93 -0.13 1.45; Ga 1.85 -2.76 0.58", "formation_energy_eV": {"r²SCAN": 2.41, "HSE06": 2.5, "DD-PBE0": 3.33, "HISS": 3.36, "HSE06, relaxed": 2.55}, "of_which_the_images'_correction_in_r²SCAN_eV": 0.48, "a_lower_form_one_hop_away": {"hop": "the vacancy moves", "barrier_in_r²SCAN_eV": 1.21, "formation_energy_eV": {"r²SCAN": 1.84, "HSE06": 1.89, "DD-PBE0": 2.71, "HISS": 2.72, "HSE06, relaxed": 1.94}}}, {"charge": "+1", "starting_structures": "5, of which 5 gave electrons to the conduction band", "no_form": "r²SCAN found none here, and the hybrids weren't tried."}, {"charge": "0", "starting_structures": "35, of which 8 gave electrons to the conduction band", "trapped_electrons": {"of_the_highest_filled_level": "In with 5 O has 15% (and gains 0.58 e), Zn with 4 O has 14% (and gains 0.26 e), Zn with 4 O has 10% (and gains 0.20 e)", "closest_of_those_metals": "In–Zn at 2.71 Å, against 2.96 in the perfect film"}, "film's_change": {"furthest_move": "O by 0.59 Å", "move_over_0.5_Å": "2 O", "bonds_made": "1 Ga–O and 1 Zn–O"}, "atoms_within_3.5_Å_xyz": "Zn -1.07 -0.57 -1.13; Zn 1.63 0.67 0.70; In -0.64 1.90 -0.12; O -1.84 -1.18 0.91; Zn -0.82 -0.27 2.32; O 1.00 0.21 2.57; O -2.23 0.96 -1.61; O 1.04 2.62 1.09; O -2.07 1.40 1.71; O 2.77 -0.99 0.78; O 2.84 0.90 -1.11; O -0.32 -0.30 -3.26; O -1.56 -2.46 -1.59; O 0.54 -3.27 -0.15; O 0.40 2.47 -2.28; Ga 2.02 -2.71 0.73", "trapped_electrons'_Kohn–Sham_level_eV": {"r²SCAN": -0.12, "HSE06": -0.52, "DD-PBE0": -1.3, "HISS": -0.86, "HSE06, relaxed": -1.15}, "formation_energy_eV": {"r²SCAN": 3.58, "HSE06": 3.39, "DD-PBE0": 3.49, "HISS": 3.96, "HSE06, relaxed": 3.34}}], "level_(+2/0)_from_the_conduction_edge_eV": {"r²SCAN": 0.58, "HSE06": 0.45, "DD-PBE0": 0.08, "HISS": 0.3, "HSE06, relaxed": 0.39}, "that_level_with_the_lower_forms_one_hop_away_eV": {"r²SCAN": 0.87, "HSE06": 0.75, "DD-PBE0": 0.39, "HISS": 0.62, "HSE06, relaxed": 0.7}, "stable_charge_at_the_conduction_edge,_before_any_hop": {"r²SCAN": "+2", "HSE06": "+2", "DD-PBE0": "+2", "HISS": "+2", "HSE06, relaxed": "+2"}, "those_methods_agree_on_it": true, "notes": ["At charge 0, in r²SCAN, the highest filled level lies over the conduction edge or within 0.3 eV of it, so in a larger cell the band may take its electrons.", "At charge 0, r²SCAN's search found a way under 0.2 eV high on which it gives electrons to the conduction band."], "note_on_the_runs": "A run of rough relaxations has up to four, with the time of all and the steps of the longest.", "run_times": ["rough r²SCAN relaxations of a search, in our DFT code, 20 runs (167 to 168 atoms): 67 to 651 s each on 4 vCPUs (AMD EPYC, Intel Xeon).", "relaxations with a learned potential, and not DFT, 2 runs (167 atoms): 7 s each on one shared H100.", "rough r²SCAN relaxations of a search, in our DFT code, 18 runs (167 to 168 atoms): 53 to 529 s each on 8 vCPUs (AMD EPYC).", "r²SCAN relaxation and single point, in our DFT code, 5 runs (167 to 168 atoms): 182 to 236 s each on 8 vCPUs (AMD EPYC).", "single points in HSE06, DD-PBE0, HISS, with the search for lower states, in our DFT code, 3 runs (167 to 168 atoms): 38 to 47 s each on one H200.", "HSE06 relaxation and single point, in our DFT code, 3 runs (167 to 168 atoms): 21 to 27 s each on one H200.", "the molecule O₂ in each method, in our DFT code (2 atoms): 231 s on 8 vCPUs (AMD EPYC).", "r²SCAN force constants by finite differences, in our DFT code (168 atoms): 236 s on 8 vCPUs (AMD EPYC).", "single points in r²SCAN, HSE06, DD-PBE0, HISS, with the search for lower states, in our DFT code (168 atoms): 125 s on one H200.", "single points in HSE06, with the search for lower states, in our DFT code (168 atoms): 37 s on one H200."]}